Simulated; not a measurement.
{"formula": "Ba3InIr2O9", "space_group": "P6_3/mmc", "property": "relaxed structure and formation energy", "method": {"name": "r²SCAN", "program": "our DFT code", "known_error": "On oxides and halides in our tests, it missed measured formation enthalpies by 0.07 eV per atom and volumes by 1% on average. Its competing phases and elements may have used any of our builds. Put on one zero, their energies agreed within 0.13 meV per atom in nine of ten, but about one magnetic run in fifty ended in another state."}, "notes": ["A learned potential took the relaxation's first steps, and DFT finished it. No distortion of lower symmetry was looked for, except any that an order of spins or orbitals brings, so the crystal may be unstable against one.", "The values with spin–orbit coupling rest on a further run, with no atom moved and the spins started along c. All the others leave it out. In our tests on six compounds, our DFT code and VASP differed by 0.01 eV per atom on average in the coupling's effect on the formation energy.", "The hull is built from a list of measured and predicted phases of these elements, in the same method. Most of those were relaxed by a learned potential and then loosely by DFT, which in a few left the potential's cell as it was.", "In our tests the cohesive energies of 22 transition metals missed by 0.4 eV per atom on average, and a compound carries its elements' errors in proportion.", "The states at the Fermi level are averaged over about 0.1 eV.", "A label such as Ba1 counts that element's sites, in the structure's order.", "The formation energy is relative to bcc Ba, tetragonal In, fcc Ir and O₂ molecules.", "Our list of phases has no other structure of this formula, so none was compared.", "The relaxed crystal is itself among the listed phases, one from the Materials Project.", "Without a U, r²SCAN can turn an insulating oxide or halide with moments into a metal.", "r²SCAN can give a metal moments that are too large, or that the real one lacks, and can choose the wrong order."], "caution": "Some of these results are doubtful; see the notes after them.", "values": {"formation_energy_eV_per_atom": -1.994, "energy_above_hull_meV_per_atom": 0, "cohesive_energy_eV_per_atom": 5.22, "band_gap_eV": 0.0, "states_at_fermi_level_per_eV_per_atom": 0.26, "unenhanced_sommerfeld_coefficient_mJ_per_K2_per_mol_of_atoms": 0.6, "density_g_per_cm3": 8.3, "volume_Å3_per_atom": 14.08, "magnetic_order": "antiferromagnetic", "kind_of_order_is_decided_in_this_method": false, "net_moment_μB_per_formula_unit": 0.0, "formation_energy_with_spin_orbit_eV_per_atom": -2.008, "band_gap_with_spin_orbit_eV": 0.0, "states_at_fermi_level_with_spin_orbit_per_eV_per_atom": 0.27, "dimensions_of_bonding": 3, "is_polar": false, "nearest_neighbours_Å": {"Ir–O": 1.97, "In–O": 2.13, "Ba–O": 2.91}, "neighbours": {"Ba1": "12 O (6 at 2.91 and 6 at 2.95 Å) [BaO₁₂ anticuboctahedron]", "Ba2": "12 O (6 at 2.91, 3 at 2.93 and 3 at 2.95 Å) [BaO₁₂ cuboctahedron]", "In": "6 O at 2.13 Å [InO₆ octahedron]", "Ir": "6 O (3 at 1.97 and 3 at 2.02 Å) and 1 Ir at 2.48 Å [IrO₆ octahedron]", "O1": "2 Ir at 2.02 Å (76° apart) and 4 Ba (2 at 2.91 and 2 at 2.93 Å)", "O2": "1 Ir at 1.97 Å, 1 In at 2.13 Å (Ir–O–In 179°) and 4 Ba (2 at 2.91 and 2 at 2.95 Å)"}, "shortest_distances_of_other_pairs_Å": {"Ba–Ir": 3.54, "Ba–In": 3.59}, "lowest_mixture_of_other_formulas": [{"formula": "Ba4InIr3O12", "space_group": "C2/m", "share_of_atoms": 0.667, "formation_energy_eV_per_atom": -1.954, "structure_is_by_analogy": true}, {"formula": "Ba2InIrO6", "space_group": "Fm-3m", "share_of_atoms": 0.333, "formation_energy_eV_per_atom": -2.063, "structure_is_from": "Alexandria"}], "energy_above_that_mixture_meV_per_atom": -3}, "structure": {"cell": {"a": 5.827, "c": 14.366}, "sites": [["Ba", "2b", 0, 0, 0.25], ["Ba", "4f", "1/3", "2/3", 0.0876], ["In", "2a", 0, 0, 0], ["Ir", "4f", "1/3", "2/3", 0.6637], ["O", "6h", 0.5088, 0.0176, 0.25], ["O", "12k", 0.1736, 0.3472, 0.5845]], "relaxed_in": "r²SCAN", "before_relaxation": {"source": "a calculated one from the Materials Project", "space_group": "P6_3/mmc", "cell": {"a": 5.903, "c": 14.798}, "sites": [["Ba", "2b", 0, 0, 0.25], ["Ba", "4f", "1/3", "2/3", 0.0875], ["In", "2a", 0, 0, 0], ["Ir", "4f", "1/3", "2/3", 0.6595], ["O", "6h", 0.5162, 0.0324, 0.25], ["O", "12k", 0.1713, 0.3426, 0.584]]}}, "notes_on_the_results": {"notes": ["Through its 12 O, Ba1 shares faces with 6 Ba, 2 In and 6 Ir, and corners with 12 Ba. Through its 12 O, Ba2 shares faces with 7 Ba, 3 In and 4 Ir, and corners with 9 Ba and 3 Ir. Through its 6 O, In shares faces with 8 Ba, and corners with 6 Ir. Through its 6 O, Ir shares faces with 7 Ba and 1 Ir, and corners with 3 Ba and 3 In.", "The Ba₂InIrO₆ in the mixture lies 20 meV per atom below a measured form, which is in space group P-3m1 (COD 1539358).", "The magnetic order is undecided, since the lowest states are too close to rank with confidence."]}, "run_times": {"relaxation_and_ground_state": ["The learned potential PET-MAD, first guess at the structure, which DFT may not use (30 atoms): 12 s on 4 vCPUs (AMD EPYC).", "Our DFT code, r²SCAN single point, 4 runs (30 atoms): from 29 s (108 k-points, light settings) to 57 s (50 k-points, spin-polarised, light settings) on 4 vCPUs (Intel Xeon), summing to 2.9 min.", "Our DFT code, r²SCAN single point, 17 runs (spin-polarised): from 16 s (30 atoms, 50 k-points, light settings) to 1.8 min (30 atoms, 108 k-points, light settings) on 16 vCPUs, summing to 9.9 min.", "Our DFT code, r²SCAN relaxation (30 atoms, 147 k-points, spin-polarised, 5 steps): 15 s on 16 vCPUs (AMD EPYC).", "Our DFT code, r²SCAN single point with band energies (30 atoms, 324 k-points, bands at 72 k-points, spin-polarised): 2.2 min on 16 vCPUs (Intel Xeon).", "Our DFT code, r²SCAN single point with density of states (30 atoms, 50 k-points, 400-point k-mesh for the density of states, spin-polarised): 30 s on 16 vCPUs (AMD EPYC).", "Our DFT code, r²SCAN+SOC single point with density of states (30 atoms, 50 k-points, 400-point k-mesh for the density of states): 1.9 min on 16 vCPUs (Intel Xeon).", "Together these used 4.1 vCPU-hours."]}}